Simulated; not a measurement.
{"formula": "AuOsBr6", "space_group": "C2/m", "property": "electric field gradients and quadrupole couplings", "method": {"name": "r²SCAN+rVV10", "program": "dft", "known_error": "These runs use the DFT code's usual PAW data, as the ground state did."}, "notes": ["The gradients are for atoms at rest. Vzz is the tensor's principal value of largest size. A coupling is the size of eQVzz/h, for the isotope's tabulated quadrupole moment Q (Stone, IAEA, INDC(NDS)-0833, 2021). A site's number counts its element's sites in the structure's order.", "Spin–orbit coupling is left out, which can move the gradients at and beside Au and Os. In our tests it moved some heavy elements' by next to nothing, and Bi's in Bi₂Se₃ by over half.", "We haven't compared a gradient at Os with measurement, so the known error doesn't cover it.", "The gradients are those of the magnetic state, whose order, uneven filling of the orbitals or slight distortion can give a site a gradient or an asymmetry that the structure's symmetry forbids. Where it makes a site's atoms differ, the largest is given. An NQR line leaves out the hyperfine field of that order, which would split it.", "The gradient at Os depends on how its open d shell is filled, which spin–orbit coupling, left out here, can change. In our tests on four salts of Fe with nearly degenerate d orbitals, the splittings were mostly 1.6 to 3 times too large.", "The remaining notes are on the crystal's structure and ground state.", "Without a U, the gap in r²SCAN+rVV10 of a compound with moments on an open d shell can be several times too narrow.", "The magnetic orders were compared without spin–orbit coupling, which is strong on Os, and can change which is lowest.", "r²SCAN+rVV10 can choose the wrong magnetic order, or give one to a crystal that really has none."], "caution": "Some of these results are doubtful; see the notes after them.", "structure": {"cell": {"a": 6.825, "b": 10.77, "c": 6.763, "beta": 113.48}, "sites": [["Au", "2a", 0, 0, 0], ["Os", "2d", 0, 0.5, 0.5], ["Br", "4i", 0.2855, 0, 0.7127], ["Br", "8j", 0.2419, 0.3394, 0.7458]], "relaxed_in": "r²SCAN+rVV10", "starting_structure": "a calculated one from the Alexandria database"}, "values": {"sites": {"Au": {"Vzz_1e21_V_per_m2": 8.06, "asymmetry": 0.95, "Vzz_axis": "at 89° to its shortest bond (to Br)", "isotope": "197Au", "quadrupole_coupling_size_MHz": 107, "highest_NQR_line_MHz": 60.8}, "Os": {"Vzz_1e21_V_per_m2": 12.8, "asymmetry": 0.26, "isotope": "189Os", "quadrupole_coupling_size_MHz": 266, "highest_NQR_line_MHz": 135}, "Br1": {"Vzz_1e21_V_per_m2": 34.9, "asymmetry": 0.01, "isotope": "79Br", "quadrupole_coupling_size_MHz": 261, "highest_NQR_line_MHz": 130}, "Br2": {"Vzz_1e21_V_per_m2": -40.1, "asymmetry": 0.33, "isotope": "79Br", "quadrupole_coupling_size_MHz": 300, "highest_NQR_line_MHz": 152}}}, "ground_state": {"method": "r²SCAN+rVV10", "program": "dft", "energy_above_hull_meV_per_atom": 18, "magnetic_order": "antiferromagnetic"}, "notes_on_the_results": {"notes": ["By Löwdin's projections in the DFT code, Au's d orbitals hold 9.54 electrons, and dxy + dx²−y² − (dxz + dyz)/2 − dz² is −0.32, with z along the axis of Vzz. These counts move charge from anions to cations, so they compare only between sites with like neighbours, and to about 0.03 electron. A positive imbalance makes Vzz more positive, but uneven p orbitals, which aren't counted, often outweigh it.", "The gradient at Au is less sure than the known error says. Those of linear gold(I) were 11 to 38% too small, and those of square-planar gold(III) up to 1.9 mm/s off, most of all where the measured one is near zero.", "Where the asymmetry is near 1, Vzz's sign and axis say little.", "The remaining notes are on the crystal's structure and ground state.", "In its magnetic order, a distortion shifts atoms by up to 0.02 Å, which is averaged out in the structure that is given.", "The ground state's band edges weren't searched for again with spin–orbit coupling, so its gap with that may be too wide."]}, "run_times": {"this_property": ["r²SCAN+rVV10 single point with electric field gradients (32 atoms, 72 k-points, spin-polarised): 65 s on 16 vCPUs (Intel Xeon).", "r²SCAN+rVV10 single point (32 atoms, 72 k-points, spin-polarised): 2.2 min on 16 vCPUs (Intel Xeon).", "Together these used 52 vCPU-minutes."]}}